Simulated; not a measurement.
{"formula": "RbKGeSe2S", "space_group": "C2/m", "property": "electric field gradients and quadrupole couplings", "method": {"name": "r²SCAN+rVV10", "program": "dft", "known_error": "In our tests on 74 crystals, 83 quadrupole couplings of various elements lay typically 10% from the measured ones, and within 25% four times in five, though small ones can be far off."}, "notes": ["The gradients are for atoms at rest. Vzz is the tensor's principal value of largest size. A coupling is the size of eQVzz/h, for the isotope's tabulated quadrupole moment Q (Stone, IAEA, INDC(NDS)-0833, 2021). A site's number counts its element's sites in the structure's order.", "The remaining notes are on the crystal's structure and ground state.", "The gap in r²SCAN+rVV10 is typically 20 to 30% too narrow, by our tests."], "structure": {"cell": {"a": 13.71, "b": 6.884, "c": 9.899, "beta": 127.06}, "sites": [["Rb", "4i", 0.2033, 0, 0.8239], ["K", "4i", 0.4157, 0, 0.6391], ["Ge", "4i", 0.1197, 0, 0.1859], ["Se", "4i", 0.113, 0, 0.4116], ["Se", "4i", 0.3079, 0, 0.2403], ["S", "4g", 0, 0.2454, 0]], "relaxed_in": "r²SCAN+rVV10", "starting_structure": "a calculated one from the Open Quantum Materials Database"}, "values": {"sites": {"Rb": {"Vzz_1e21_V_per_m2": 3.09, "asymmetry": 0.38, "isotope": "87Rb", "quadrupole_coupling_size_MHz": 9.99, "highest_NQR_line_MHz": 5.11}, "K": {"Vzz_1e21_V_per_m2": 0.86, "asymmetry": 0.06, "Vzz_axis": "at 44° to its shortest bond (to Se)", "isotope": "39K", "quadrupole_coupling_size_MHz": 1.25, "highest_NQR_line_MHz": 0.625}, "Ge": {"Vzz_1e21_V_per_m2": -7.85, "asymmetry": 0.79, "isotope": "73Ge", "quadrupole_coupling_size_MHz": 37.2, "highest_NQR_line_MHz": 5.88}, "Se1": {"Vzz_1e21_V_per_m2": 40.2, "asymmetry": 0.08}, "Se2": {"Vzz_1e21_V_per_m2": 39.0, "asymmetry": 0.09}, "S": {"Vzz_1e21_V_per_m2": -14.7, "asymmetry": 0.48, "isotope": "33S", "quadrupole_coupling_size_MHz": 24.6, "highest_NQR_line_MHz": 12.8}}}, "ground_state": {"method": "r²SCAN+rVV10", "program": "dft", "energy_above_hull_meV_per_atom": 0, "magnetic_order": "none"}, "run_times": {"this_property": ["r²SCAN+rVV10 single point with electric field gradients (12 atoms, 108 k-points): 13 s on 16 vCPUs (Intel Xeon)."]}}